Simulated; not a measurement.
{"property": "core-level binding energies and their shifts (XPS)", "surface": "bare Ir(111)", "species": "NbCl5 (niobium pentachloride), adsorbed whole. Its Nb is bonded to 3 Ir of the surface; 4 of its Cl are each bonded to 1 Ir of the surface.", "structure_from": "r²SCAN+rVV10 in our DFT code relaxed it, after a search with a learned potential. It's the lowest structure found in which the adsorbate stays whole, and its reactions, which may lead lower, weren't searched for. In that functional it lies at -3.24 eV from the clean slab and the free adsorbate.", "series": ["Core levels after adsorption of the compounds MCl5 on bare Ir(111), changing the central atom M", "Core levels after adsorption of NbCl5 on the close-packed faces of bare metals, changing the metal"], "slab": "The slab was cut from the bulk crystal, with 4 atomic layers. The lowest 2 are held at the bulk's places. Here its cell has 64 Ir, Nb and 5 Cl in all, on 1.02 nm², which makes 0.98 of the added species per nm².", "definition": "A binding energy is the energy that takes one electron out of that atom's core shell, with the other electrons relaxed and the nuclei held, as in the main line of an X-ray photoelectron spectrum (XPS). It counts from the Fermi level. For a shift from a gas, the clean face's work function is added. A shift is this line less the other, so that a positive one is a higher binding energy. Its initial-state part is the change in the depth of the shell's Kohn–Sham level without a hole, and its final-state part is the rest, which is negative where the hole is better screened. Satellites, multiplets and vibrations are left out.", "method": "Plane-wave PAW DFT in VASP 6.6.1, in r²SCAN, RPBE and PBEsol, all on that one structure, with a cutoff of 450 eV, real-space projectors, Gaussian smearing of 0.15 eV, a shifted 3×3 mesh, and the Coulomb kernel cut off across the vacuum. The PAW files are Ir, Nb_sv and Cl_GW. Each energy is the difference of two self-consistent total energies, with and without the hole (ΔSCF). The hole is spherical and has no spin, and the rest of the core is frozen. The runs have no spin. The electron goes to the Fermi level. Our own classical correction, for a charge and its mirror image with the calculated dipole, takes out the repulsion of the hole's periodic images. Charges are Bader's, from critic2, and count the hole's own. They're only a rough guide to a shift, since a hole makes its atom's basin swell, and the border between two atoms of one element moves easily. So a species' gain of Bader electrons overstates what the hole draws from the slab, most of all where its atom is bonded to the surface. A bond here is a distance within about 0.4 Å of the sum of two covalent radii.", "scale": "The calculation gives only differences, so each functional is made to match one measured line of each element, which no shift depends on: Nb 3d5/2 at 202.3 eV from the Fermi level in niobium (as given by the X-Ray Data Booklet); Cl 2p3/2 at 207.39 eV in HCl gas (as given by Beach, 1985); Ir 4f7/2 at 60.8 eV from the Fermi level in iridium (as given by the X-Ray Data Booklet).", "known_errors": "Our lab check was on faces of metals, clean and with atoms or small molecules. r²SCAN missed 19 measured shifts of the substrate's own top atoms by 0.07 eV on average, or 20% of their mean size (RPBE by 0.06 eV and PBEsol by 0.06 eV), and by 0.1 at most, and had the right sign in 15 of the 15 of 0.2 eV or more. It missed 34 binding energies by 0.20 eV on average, or 0.05% (RPBE by 0.26 eV and PBEsol by 0.27 eV), and by 0.7 at most. In a change of those from one species or surface to another it missed by 0.29 eV, or 23% of the changes' mean size. That met our own marks. It had no case like this one, with such a species on this sort of substrate, so these values' errors may be larger. A transition metal's own line in a compound is less sure: r²SCAN missed 6 measured shifts of Ti, Cr, Fe and Co between gases by 0.45 eV on average, or 18% (HSE06 by 0.30 eV). The scale of Nb is set in a metallic crystal, and carries over to other materials less well. On such scales r²SCAN's binding energies of gases were off from measurements by -0.1 to +0.1 eV for Sn, -1.2 to -0.3 eV for Ti, -1.1 to -0.3 eV for Cr, +0.3 to +0.4 eV for Fe and +0.2 to +0.9 eV for Co (at most 0.3%), and no other element was tested. A distance between such a line and another element's has that error too, and shifts between like compounds should be surer. On the molecules by which we chose the PAW files, r²SCAN's shifts differed on average from those of all-electron PySCF, whose whole core relaxes, by 0.12 eV for Nb (5%; 2 molecules; 0.08 eV in the final-state part alone) and 0.09 eV for Cl (3%; 7 molecules; 0.03 eV in the final-state part alone). No all-electron calculation has tested the frozen core of Ir. In tests on Al, Cu or Ru, a line moved by 0.02 eV on average and 0.07 at most with the holes twice as far apart, at the same coverage (6 holes, in PBEsol); by 0.01 eV on average and 0.02 at most with a finer k-mesh (6 holes, in PBEsol); by 0.04 eV on average and 0.14 at most with a cutoff of 600 eV and exact projectors (6 holes, in r²SCAN). At the top of a tall species the holes' distance moved one by 0.11 eV. No thicker slab of a metal was tested. No shift of a surface species from a free molecule was checked against measurements, and such a one also has the error of the face's vacuum level. The lines are for this coverage, and include the field of the species in the other cells. In three PBEsol tests outside metals, a quarter of the coverage moved a line by 0.14 to 0.37 eV, or 14 to 27% of the species' change to the vacuum level. A line also depends on its structure: bonds 0.02 Å shorter moved one molecule's Hf 4f by 0.22 eV.", "substrate": {"about": "Its own lines are of a hole in a supercell of 64 atoms of the bulk crystal, at the slab's calculated lattice. The scales' crystals have lattices of their own, so even a pure metal's line can differ a little from the one that sets its scale.", "binding_energy_eV": {"Ir 4f7/2": {"r²SCAN": 60.81, "RPBE": 60.81, "PBEsol": 60.81}}, "clean_face's_work_function_eV": {"r²SCAN": 5.56, "RPBE": 5.35, "PBEsol": 5.64}, "work_function_with_the_species_in_r²SCAN_eV": 5.74}, "lines": [{"line": "Nb 3d5/2", "atom": "Nb1", "which_is": "Nb in NbCl5, bonded to 5 Cl, and to 3 Ir of the surface", "atoms_like_it_with_itself": 1, "bond_lengths_ang": {"Cl": [2.34, 2.46, 2.46, 2.58, 2.59], "surface Ir": [2.48, 2.93, 2.95]}, "height_over_the_clean_face's_outermost_heavy_atom_ang": 2.3, "binding_energy_eV": {"r²SCAN": 204.83, "RPBE": 204.59, "PBEsol": 204.55}, "shifts": [{"from": "free NbCl5's Nb bonded to 5 Cl", "eV": {"r²SCAN": -4.32, "RPBE": -4.23, "PBEsol": -3.94}, "initial-state_part_in_r²SCAN_eV": -1.11, "final-state_part_in_r²SCAN_eV": -3.21}], "in_r²SCAN": {"bader_charge_without_and_with_the_hole_e": [2.0, 1.58], "species'_gain_of_bader_electrons_with_the_hole": 1.2, "correction_for_the_hole's_images_already_included_eV": 0.0}}, {"line": "Cl 2p3/2", "atom": "Cl2", "which_is": "Cl in NbCl5, bonded to Nb, and to Ir of the surface", "atoms_like_it_with_itself": 4, "bond_lengths_ang": {"Nb": [2.58], "surface Ir": [2.39]}, "height_over_the_clean_face's_outermost_heavy_atom_ang": 2.4, "binding_energy_eV": {"r²SCAN": 198.1, "RPBE": 198.19, "PBEsol": 198.24}, "shifts": [{"from": "free NbCl5's Cl bonded to Nb (the mean of 5 such atoms, at 205.83 eV in r²SCAN, which lie from 205.43 to 206.10)", "eV": {"r²SCAN": -2.17, "RPBE": -2.18, "PBEsol": -1.95}, "initial-state_part_in_r²SCAN_eV": 0.31, "final-state_part_in_r²SCAN_eV": -2.48}], "in_r²SCAN": {"bader_charge_without_and_with_the_hole_e": [-0.45, 0.01], "species'_gain_of_bader_electrons_with_the_hole": 0.68, "range_of_the_like_atoms'_initial-state_shifts_from_this_one_eV": [-0.01, 0.28], "correction_for_the_hole's_images_already_included_eV": -0.01}}, {"line": "Cl 2p3/2", "atom": "Cl3", "which_is": "Cl in NbCl5, bonded to Nb", "atoms_like_it_with_itself": 1, "bond_lengths_ang": {"Nb": [2.34]}, "height_over_the_clean_face's_outermost_heavy_atom_ang": 4.5, "doubt": "The hole draws much of an electron from the slab, although it lies over 4 Å above the surface. That state may be weak in a spectrum, whose main line would then lie higher.", "binding_energy_eV": {"r²SCAN": 197.65, "RPBE": 197.74, "PBEsol": 197.77}, "shifts": [{"from": "free NbCl5's Cl bonded to Nb (the mean of 5 such atoms, at 205.83 eV in r²SCAN, which lie from 205.43 to 206.10)", "eV": {"r²SCAN": -2.62, "RPBE": -2.63, "PBEsol": -2.42}, "initial-state_part_in_r²SCAN_eV": -0.66, "final-state_part_in_r²SCAN_eV": -1.96}], "in_r²SCAN": {"bader_charge_without_and_with_the_hole_e": [-0.52, 0.03], "species'_gain_of_bader_electrons_with_the_hole": 0.85, "correction_for_the_hole's_images_already_included_eV": -0.11}}, {"line": "Ir 4f7/2", "atom": "Ir4", "which_is": "surface Ir bonded to 9 Ir, and to Cl and Nb of the species", "atoms_like_it_with_itself": 2, "bond_lengths_ang": {"Ir": "2.69 to 2.81", "species Cl": [2.42], "species Nb": [2.93]}, "height_over_the_clean_face's_outermost_heavy_atom_ang": 0.1, "binding_energy_eV": {"r²SCAN": 60.56, "RPBE": 60.56, "PBEsol": 60.57}, "shifts": [{"from": "the substrate's own line", "eV": {"r²SCAN": -0.25, "RPBE": -0.25, "PBEsol": -0.24}, "initial-state_part_in_r²SCAN_eV": -0.3, "final-state_part_in_r²SCAN_eV": 0.05}], "in_r²SCAN": {"bader_charge_without_and_with_the_hole_e": [-0.02, -0.16], "correction_for_the_hole's_images_already_included_eV": 0.0}}, {"line": "Ir 4f7/2", "atom": "Ir5", "which_is": "surface Ir bonded to 9 Ir, and to Cl of the species", "atoms_like_it_with_itself": 2, "bond_lengths_ang": {"Ir": "2.68 to 2.77", "species Cl": [2.39]}, "height_over_the_clean_face's_outermost_heavy_atom_ang": 0.1, "binding_energy_eV": {"r²SCAN": 60.63, "RPBE": 60.63, "PBEsol": 60.64}, "shifts": [{"from": "the substrate's own line", "eV": {"r²SCAN": -0.18, "RPBE": -0.18, "PBEsol": -0.17}, "initial-state_part_in_r²SCAN_eV": -0.23, "final-state_part_in_r²SCAN_eV": 0.05}], "in_r²SCAN": {"bader_charge_without_and_with_the_hole_e": [0.1, -0.07], "correction_for_the_hole's_images_already_included_eV": 0.0}}, {"line": "Ir 4f7/2", "atom": "Ir6", "which_is": "surface Ir bonded to 9 Ir, and to Nb of the species", "atoms_like_it_with_itself": 1, "bond_lengths_ang": {"Ir": "2.68 to 2.82", "species Nb": [2.48]}, "height_over_the_clean_face's_outermost_heavy_atom_ang": 0.0, "binding_energy_eV": {"r²SCAN": 60.52, "RPBE": 60.52, "PBEsol": 60.51}, "shifts": [{"from": "the substrate's own line", "eV": {"r²SCAN": -0.28, "RPBE": -0.29, "PBEsol": -0.3}, "initial-state_part_in_r²SCAN_eV": -0.48, "final-state_part_in_r²SCAN_eV": 0.2}], "in_r²SCAN": {"bader_charge_without_and_with_the_hole_e": [-0.28, -0.41], "correction_for_the_hole's_images_already_included_eV": 0.0}}], "agreement_of_the_functionals": {"shifts_whose_sign_they_agree_on": 6, "shifts_whose_sign_they_disagree_on": 0, "their_mean_span": "0.14 eV, or 9% of the shifts' mean size"}, "clean_face's_top_atoms'_binding_energies_in_r²SCAN_eV": ["Ir bonded to 9 Ir, 0.0 Å deep: 60.34", "Ir bonded to 12 Ir, 2.2 Å deep: 60.96"], "structure": {"about": "In Å, with z along the outward normal. The atoms with lines are numbered, and the rest of the species and the slab's nearest atoms follow.", "cell_ang": [[10.844, 0.0, 0.0], [-5.422, 9.391, 0.0], [0.0, 0.0, 22.0]], "atoms": ["Nb1 0.00 0.00 0.00", "Cl2 -2.17 1.39 0.11", "Cl3 -0.61 -0.36 2.22", "Ir4 0.55 1.89 -2.17", "Ir5 -2.22 1.85 -2.23", "Ir6 -0.88 -0.53 -2.26", "Cl 2.42 -0.43 0.19", "Cl 0.13 -2.58 0.10", "Cl 0.83 2.31 0.19", "Ir 0.50 -2.88 -2.24", "Ir 1.93 -0.50 -2.18", "Ir -3.52 2.62 -4.45", "Ir -2.22 -2.85 -2.31", "Ir -3.56 -0.52 -2.32", "Ir -2.18 0.29 -4.47", "Ir 1.89 4.22 -2.32", "Ir -0.82 -2.06 -4.47", "Ir 0.53 0.29 -4.41", "Ir -0.83 2.61 -4.42", "Ir -3.54 4.20 -2.30", "Ir -4.92 1.85 -2.31", "Ir -0.83 4.23 -2.31", "Ir 3.28 1.87 -2.33", "Ir 1.87 2.62 -4.47", "Ir -6.23 -0.50 -2.32", "Ir -2.16 6.53 -2.31"]}, "run_times": ["the ground state of a slab in VASP, in PBEsol and then RPBE and then r²SCAN (70 atoms): 2,019 s on 16 vCPUs (Intel Xeon).", "a core hole of a slab in VASP, in PBEsol and then RPBE and then r²SCAN, 6 runs (70 atoms): 1,885 to 3,684 s each on 16 vCPUs (AMD EPYC, Intel Xeon)."]}